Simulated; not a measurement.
{"formula": "MoRh2B4", "space_group": "Immm", "property": "optical response and colour of a metal", "method": {"name": "r²SCAN", "program": "dft", "known_error": "In our tests on 21 metals, its reflectance near 633 nm missed the measured one by 4 percentage points in the median, but by 19 to 28 in copper, TiN and AuAl₂, and in an earlier test by 38 in VN."}, "notes": ["The spectrum is that of independent particles, without local fields or spin–orbit coupling. The free electrons' damping isn't calculated, but taken as 0.1 eV. The transitions between bands are smeared by 0.1 eV, and their lifetimes, which would smooth peaks and dips, are left out.", "A reflectance is a flat surface's at normal incidence, and the colour is that of its mirror reflection in daylight. They and ε are means over polarisations. The film is free-standing and has that mean ε, and the sunlight is AM1.5G. The sphere is far smaller than the wavelength, and a value for a range is a mean over photon energy.", "The lowest plasmon is taken as the first energy at which ε₁ rises through zero with an ε₂ under 2, or under 5 if that zero is sharp. The strongest peak of energy loss can lie far higher. Over 8 eV ε₁ often grazes zero, so the plasmon can be many eV wide, and another zero could have counted. Its energy hasn't been tested against measurement."], "values": {"unscreened_plasma_energy_of_free_electrons_eV": 4.51, "least_unscreened_plasma_energy_over_polarisations_eV": 3.64, "polarisation_of_plasmon_and_onset": "along b", "lowest_plasmon_eV": 22.96, "interband_onset_eV": null, "reflectance_percent": {"450 nm": 54, "550 nm": 55, "633 nm": 54, "650 nm": 55}, "permittivity_at_633_nm": {"ε1": 4.8, "ε2": 26}, "interband_ε2": {"0.5 eV": 26, "0.75 eV": 28, "1 eV": 30, "1.25 eV": 28, "1.5 eV": 31, "2 eV": 26, "3 eV": 15, "5 eV": 11}, "colour_CIELAB": {"L*": 79, "a*": -1, "b*": 1, "C*": 2}, "sunlight_absorbed_by_an_opaque_piece_percent": 43, "daylight_through_a_10_nm_film_percent": 18, "width_of_hyperbolic_range_eV": 0.0, "absorption_of_a_small_sphere_in_water_um2_per_um3": {"400 to 700 nm": 12, "700 to 1350 nm": 4.2}, "mean_interband_ε2_from_800_to_2500_nm": 29}, "structure": {"cell": {"a": 3.128, "b": 3.22, "c": 12.886}, "sites": [["Mo", "2a", 0, 0, 0], ["Rh", "4j", 0.5, 0, 0.1831], ["B", "4i", 0, 0, 0.4303], ["B", "4j", 0.5, 0, 0.3548]], "relaxed_in": "r²SCAN", "starting_structure": "a calculated one from the Alexandria database"}, "ground_state": {"method": "r²SCAN", "program": "dft", "energy_above_hull_meV_per_atom": 64, "magnetic_order": "none"}, "notes_on_the_results": {"notes": ["The free electrons' plasma energy is 4.51 eV (4.5 along a, 5.2 along b and 3.6 along c). The plasmon is given for light polarised along b, where the crystal conducts best. That polarisation's ε₁ first rises through zero at 1.06 eV, but with an ε₂ of 31 that is too damped to count as a plasmon. The lowest zero that is sharp, or has little loss, is the plasmon at 22.96 eV.", "Up to 8 eV, the mean ε₂ of the transitions between bands has a local peak of 31 at 1.5 eV. For light polarised along b, the ε₂ of the transitions between bands is already over 1 at 0.3 eV, the lowest energy that is looked at, so no onset is given. A clear window, in which it stays under 1 just above the plasmon, is looked for only where the plasmon lies under 5 eV.", "At 633 nm, by axis, ε is 5.3 + 18i along a, 6.1 + 25i along b and 2.9 + 35i along c. Depending on the polarisation, it reflects 48% along a, 54% along b and 61% along c, a contrast of 14 points by the unrounded values.", "Between 0.5 and 5 eV, a small sphere of it in water absorbs with its most prominent peak at 4.48 eV, where its cross-section for each volume is 36 μm² per μm³ and ε is 1.3 + 10i for the polarisation that absorbs most. The sphere's plasmon needs ε₁ near −3.5 and a small ε₂.", "From 2.13 eV to 3.83 eV, ε₁ is negative for one polarisation and positive for another, and that is the widest of several such stretches. But to count as hyperbolic it has to be larger in size than ε₂ in both, and no such range is 0.05 eV wide. Within that stretch it comes nearest at 2.63 eV, where ε is 5.3 + 17i along a, 1.4 + 21i along b and −6.9 + 22i along c."]}, "run_times": {"this_property": ["r²SCAN single point with independent-particle optics (7 atoms, 1,125 k-points, 71 bands, k·p interpolation between the k-points): 37 s on 4 vCPUs (AMD EPYC)."]}}